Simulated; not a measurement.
{"formula": "LaWB4", "space_group": "Pbam", "property": "band gap", "method": {"name": "HSE06, without phonons or spin–orbit coupling, but for the values that name the coupling", "program": "dft", "known_error": "In our tests on 27 semiconductors to which it gave under 1 eV, HSE06 missed the measured gap by 0.2 eV on average."}, "notes": ["HSE06's band edges were sought on its k-mesh, at points where the ground state's bands lie at or near their edges, and where its own levels pointed to a narrower gap. So a place that symmetry doesn't fix is usually taken from those bands, and is only rough.", "The change that spin–orbit coupling makes to the gap is from HSE06 made self-consistent with it.", "Coordinates of k are in the reciprocal axes of the conventional cell."], "values": {"band_gap_eV": 0.42, "gap_type": "indirect", "valence_top_at": "near k = (0.45, 0.08, 0)", "conduction_bottom_at": "near k = (0.42, 0, 0.1)", "least_direct_gap_eV": 0.5, "least_direct_gap_at": "near k = (0.45, 0, 0)", "band_gap_with_spin_orbit_eV": 0.42, "least_direct_gap_with_spin_orbit_eV": 0.52}, "structure": {"cell": {"a": 6.187, "b": 11.986, "c": 3.75}, "sites": [["La", "4g", 0.1238, 0.1507, 0], ["W", "4g", 0.1256, 0.4182, 0], ["B", "4h", 0.0238, 0.6878, 0.5], ["B", "4h", 0.1109, 0.5452, 0.5], ["B", "4h", 0.1418, 0.9674, 0.5], ["B", "4h", 0.224, 0.8182, 0.5]], "relaxed_in": "r²SCAN", "starting_structure": "a calculated one from the Alexandria database"}, "ground_state": {"method": "r²SCAN", "program": "dft", "energy_above_hull_meV_per_atom": 34, "band_gap_eV": 0.33, "band_gap_with_spin_orbit_eV": 0.33, "magnetic_order": "none"}, "notes_on_the_results": {"notes": ["At their nearest, the two edges' k-points lie 0.17 Å⁻¹ apart."]}, "run_times": {"this_property": ["HSE06 single point with band energies, 2 runs (24 atoms): 16 s (18 k-points, bands at 3 k-points) and 42 s (64 k-points, bands at 6 k-points) on 16 vCPUs (AMD EPYC).", "HSE06+SOC single point with band energies (24 atoms, 18 k-points, bands at 3 k-points): 2.1 min on 16 vCPUs (AMD EPYC).", "Together these used 50 vCPU-minutes."]}}